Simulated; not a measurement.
{"formula": "Co6AgP4", "space_group": "P-6m2", "property": "electric field gradients and quadrupole couplings", "method": {"name": "r²SCAN", "program": "dft", "known_error": "In our tests on 74 crystals, none a known magnet or with a U, 83 quadrupole couplings lay typically 10% from the measured ones, but small ones can be far off, and in four salts with nearly degenerate d orbitals Fe's Mössbauer splittings were mostly 1.6 to 3 times too large."}, "notes": ["The gradients are for atoms at rest. Vzz is the tensor's principal value of largest size. A coupling is the size of eQVzz/h, for the isotope's tabulated quadrupole moment Q (Stone, IAEA, INDC(NDS)-0833, 2021). A site's number counts its element's sites in the structure's order.", "The remaining notes are on the crystal's structure and ground state.", "r²SCAN puts the magnetic metals Cr, Fe and Co too low in energy beside many of their compounds, so one that has been made can seem unstable, most of all where that element is among its competing phases.", "r²SCAN can give a metal moments that are too large, or that the real one lacks, and can choose the wrong order."], "caution": "Some of these results are doubtful; see the notes after them.", "values": {"sites": {"Co1": {"Vzz_1e21_V_per_m2": -2.04, "asymmetry": 0.47, "Vzz_axis": "along c", "isotope": "59Co", "quadrupole_coupling_size_MHz": 20.7, "highest_NQR_line_MHz": 4.34}, "Co2": {"Vzz_1e21_V_per_m2": -1.04, "asymmetry": 0.55, "Vzz_axis": "at right angles to c", "isotope": "59Co", "quadrupole_coupling_size_MHz": 10.5, "highest_NQR_line_MHz": 2.19}, "Ag": {"Vzz_1e21_V_per_m2": 0.8, "asymmetry": 0.01}, "P1": {"Vzz_1e21_V_per_m2": -1.03, "asymmetry": 0.0}, "P2": {"Vzz_1e21_V_per_m2": 4.35, "asymmetry": 1.0}}}, "structure": {"cell": {"a": 6.553, "c": 3.316}, "sites": [["Co", "3j", 0.5362, 0.4638, 0], ["Co", "3k", 0.1981, 0.8019, 0.5], ["Ag", "1a", 0, 0, 0], ["P", "1c", "1/3", "2/3", 0], ["P", "3k", 0.8131, 0.1869, 0.5]], "relaxed_in": "r²SCAN", "starting_structure": "a calculated one from the Open Quantum Materials Database"}, "ground_state": {"method": "r²SCAN", "program": "dft", "energy_above_hull_meV_per_atom": 56, "magnetic_order": "antiferromagnetic"}, "notes_on_the_results": {"notes": ["By Löwdin's projections, Co1's d orbitals hold 7.99 electrons, and dxy + dx²−y² − (dxz + dyz)/2 − dz² is −0.07, with z along the axis of Vzz; Co2's d orbitals hold 8.08 electrons, and dxy + dx²−y² − (dxz + dyz)/2 − dz² is +0.07, with z along the axis of Vzz. These counts move charge from anions to cations, so they compare only between sites with like neighbours, and to about 0.03 electron. A positive imbalance makes Vzz more positive, but uneven p orbitals, which aren't counted, often outweigh it.", "At Ag, P1 and P2, a coarser mesh of k-points may change the gradient by up to a quarter, or by 0.04 × 10²¹ V/m² where it is small.", "The gradients are those of the magnetic state, whose order, uneven filling of the orbitals or slight distortion can give a site a gradient or an asymmetry that the structure's symmetry forbids. Where it makes a site's atoms differ, the largest is given. Vzz runs from −2.04 to −1.89 at Co1. An NQR line leaves out the hyperfine field of that order, which would split it.", "Where the asymmetry is near 1, Vzz's sign and axis say little."]}, "run_times": {"this_property": ["r²SCAN single point with electric field gradients, 2 runs (22 atoms, spin-polarised): 2.3 min (432 k-points) and 2.8 min (784 k-points) on 16 vCPUs (AMD EPYC).", "r²SCAN single point (22 atoms, 512 k-points, spin-polarised): 2.3 min on 16 vCPUs (AMD EPYC).", "Together these used 2.0 vCPU-hours."]}}